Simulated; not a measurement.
{"formula": "C14H13N5O5", "space_group": "P-1", "property": "point defect", "of": {"defect": "C vacancy", "site_is_one_of": [["C", "2i", 0.0386, 0.4538, 0.1149], ["C", "2i", 0.0309, 0.4839, 0.807], ["C", "2i", 0.0707, 0.2212, 0.5222], ["C", "2i", 0.1015, 0.9716, 0.1008], ["C", "2i", 0.1086, 0.0574, 0.2458], ["C", "2i", 0.1638, 0.5025, 0.2333], ["C", "2i", 0.2074, 0.5481, 0.312], ["C", "2i", 0.2184, 0.9768, 0.1768], ["C", "2i", 0.2306, 0.6957, 0.5524], ["C", "2i", 0.2702, 0.4042, 0.1132], ["C", "2i", 0.2946, 0.6253, 0.4679], ["C", "2i", 0.4195, 0.9938, 0.319], ["C", "2i", 0.4413, 0.9012, 0.1822], ["C", "2i", 0.458, 0.0918, 0.7459]]}, "method": {"name": "HSE06 supercell at one k-point, with the atoms held where r²SCAN+rVV10 left them after a search in PBEsol, and corrected for its size", "program": "VASP 6.6.1, with our DFT code for the band gap and the permittivities, and pydefect 0.10.1 for the correction"}, "notes": ["Only the nearest neighbours are listed, so longer bonds may be left out."], "caution": "Some of these results are doubtful; see the notes after them.", "structure": {"cell": {"a": 5.814, "b": 7.672, "c": 16.149, "alpha": 82.38, "beta": 81.01, "gamma": 86.44}, "sites": [["C", "2i", 0.0386, 0.4538, 0.1149], ["C", "2i", 0.0309, 0.4839, 0.807], ["C", "2i", 0.0707, 0.2212, 0.5222], ["C", "2i", 0.1015, 0.9716, 0.1008], ["C", "2i", 0.1086, 0.0574, 0.2458], ["C", "2i", 0.1638, 0.5025, 0.2333], ["C", "2i", 0.2074, 0.5481, 0.312], ["C", "2i", 0.2184, 0.9768, 0.1768], ["C", "2i", 0.2306, 0.6957, 0.5524], ["C", "2i", 0.2702, 0.4042, 0.1132], ["C", "2i", 0.2946, 0.6253, 0.4679], ["C", "2i", 0.4195, 0.9938, 0.319], ["C", "2i", 0.4413, 0.9012, 0.1822], ["C", "2i", 0.458, 0.0918, 0.7459], ["H", "2i", 0.0645, 0.8803, 0.7543], ["H", "2i", 0.0425, 0.9307, 0.9016], ["H", "2i", 0.0679, 0.5584, 0.9327], ["H", "2i", 0.071, 0.1539, 0.3956], ["H", "2i", 0.0316, 0.8422, 0.1014], ["H", "2i", 0.225, -0.0063, 0.0426], ["H", "2i", 0.2029, 0.4383, 0.7813], ["H", "2i", 0.2862, 0.1503, 0.7392], ["H", "2i", 0.3245, 0.4825, 0.4751], ["H", "2i", 0.3726, 0.5014, 0.3328], ["H", "2i", 0.4523, 0.6858, 0.4325], ["H", "2i", 0.4933, 0.0059, 0.3755], ["H", "2i", 0.4667, 0.1624, 0.8703], ["O", "2i", 0.255, 0.1566, 0.5399], ["O", "2i", 0.3491, 0.4315, 0.1845], ["O", "2i", 0.3592, 0.322, 0.9832], ["O", "2i", 0.3431, 0.6752, 0.6106], ["O", "2i", 0.381, 0.7292, 0.931], ["N", "2i", 0.0202, 0.7852, 0.5514], ["N", "2i", 0.0481, 0.6409, 0.3539], ["N", "2i", 0.0901, 0.6784, 0.4281], ["N", "2i", 0.2063, 0.0664, 0.3147], ["N", "2i", 0.4264, 0.3278, 0.0521]], "relaxed_in": "r²SCAN+rVV10", "starting_structure": "a measured one from the Crystallography Open Database"}, "values": {"host_band_gap_eV": 2.57, "stable_charges": [0], "further_charges_may_be_stable": true, "transition_levels": []}, "ground_state": {"method": "r²SCAN+rVV10", "program": "our DFT code", "energy_above_hull_meV_per_atom": 346, "magnetic_order": "none"}, "notes_on_the_results": {"notes": ["Charges from +2 to −2 were calculated, in a supercell of 148 atoms whose images lie 9.3 Å apart. There, at one mean-value k-point, away from Γ, VASP relaxed 16 defect structures with PBEsol, and then, with r²SCAN+rVV10, the best at each charge that the defect held. A relaxation stops, often at its first step in the second functional, once it is predicted to gain under 4 meV more in the first or 8 meV in the second, and that gain is counted. One that runs out of steps may have up to 50 meV left. The size correction (after Kumagai and Oba) uses a static permittivity of 2.7 to 6.2 by axis. Of the 14 sites that C has, only three were calculated.", "VASP then ran HSE06 on two of the defect's structures and on the perfect cell, with the atoms held. Those are the states that were stable in r²SCAN or might become so, and the hybrid hasn't tested any other charge. The valence-band top is the perfect cell's highest level, moved by r²SCAN's step from its k-point to the true top, and the gap of 2.6 eV is HSE06's by our DFT code.", "A charge of −1 isn't counted, since its last carriers may belong to the host, and stay near the defect only in so small a cell. But it may be a real state of the defect.", "As the Fermi level rises through the gap, the defect's charge seems to go from 0 to −1. (0/−1) isn't settled, and came out 2.49 eV above the valence-band top and 0.08 eV below the conduction-band bottom. No positive state was found to be stable in the gap.", "Counting from the valence-band top, the study from r²SCAN+rVV10's energies, in the same gap, has no level in the gap.", "At a charge of 0, one O atom nearby moves 1.1 Å away from the site, and then has 1 C at 1.20 Å, and two C have formed a bond of 1.43 Å. At a charge of −1, with one unpaired electron and 58% of the atoms' spin on three O, two N and one C, one O atom nearby moves 1.0 Å away from the site, and then has 1 C at 1.23 Å, and two C have formed a bond of 1.43 Å.", "At a charge of −1, HSE06 leaves a force of 1.1 eV/Å, net of any in the perfect cell, on an atom, so that state might gain up to some tenths of an eV by relaxing.", "It didn't settle on every site, so a lower one may have been missed.", "HSE06 often makes so wide a gap too narrow, by a few tenths of an eV or, in the widest, by over 2 eV, so levels may lie further from one edge or both than is given, and one just inside the true gap may be missed.", "The remaining notes are on the crystal's structure and ground state.", "Its volume ends 5% smaller than in the measured structure from which it began. The calculation leaves out thermal and zero-point expansion.", "In our tests on crystals of molecules, so narrow a gap in r²SCAN+rVV10 was typically 25 to 40% narrower than HSE06's, which may itself be too narrow."], "on_the_method": {"known_error": "This sort of defect wasn't checked systematically, but donors' levels deeper than 0.1 eV were 0.3 eV from measured ones on average, and anion vacancies' 0.5 eV."}}, "run_times": {"this_property": ["Our DFT code, r²SCAN single point, 2 runs (74 atoms): 9 s (18 k-points) and 33 s (60 k-points) on 16 vCPUs (AMD EPYC).", "Our DFT code, r²SCAN single point with band energies, 3 runs (74 atoms): from 17 s (32 k-points, bands at 4 k-points) to 26 s (18 k-points, bands at 72 k-points) on 16 vCPUs (AMD EPYC), summing to 65 s.", "Our DFT code, HSE06 single point with band energies (74 atoms, 18 k-points, bands at 3 k-points): 6.3 min on 32 vCPUs (AMD EPYC).", "Our DFT code, r²SCAN DFPT Γ-point phonons, permittivity and Born charges with their ground state (74 atoms, 24 k-points, further k-points of its own for the field's response): 3.7 min on 16 vCPUs (AMD EPYC).", "pydefect, finite-size charge corrections, 18 runs: 2 to 4 s each on 4 vCPUs, summing to 56 s.", "Its runs, timed or not, include those on the perfect crystal, and the semilocal search for the defect's structures."]}}